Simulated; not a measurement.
{"formula": "K2CmCl5", "space_group": "Pnma", "property": "electric field gradients and quadrupole couplings", "method": {"name": "r²SCAN+rVV10", "program": "dft", "known_error": "In our tests on 74 crystals, none a known magnet or with a U, 83 quadrupole couplings lay typically 10% from the measured ones, but small ones can be far off, and in four salts with nearly degenerate d orbitals Fe's Mössbauer splittings were mostly 1.6 to 3 times too large."}, "notes": ["The gradients are for atoms at rest. Vzz is the tensor's principal value of largest size. A coupling is the size of eQVzz/h, for the isotope's tabulated quadrupole moment Q (Stone, IAEA, INDC(NDS)-0833, 2021). A site's number counts its element's sites in the structure's order.", "Spin–orbit coupling is left out, which can move the gradients at and beside Cm. In our tests it moved some heavy elements' by next to nothing, and Bi's in Bi₂Se₃ by over half.", "The gradients are those of the magnetic state, whose order, uneven filling of the orbitals or slight distortion can give a site a gradient or an asymmetry that the structure's symmetry forbids. Where it makes a site's atoms differ, the largest is given. An NQR line leaves out the hyperfine field of that order, which would split it.", "The remaining notes are on the crystal's structure and ground state.", "Nearly all the compounds of Cm from which the hull is built are copies of like elements' compounds, so a missing competing phase is likelier than usual.", "The gap of a halide in r²SCAN+rVV10 is typically 25 to 35% too narrow, by our tests.", "With spin–orbit coupling a gap in r²SCAN+rVV10 is usually too narrow, so it needn't be nearer the real one than the gap without.", "r²SCAN+rVV10 can choose the wrong magnetic order, or give one to a crystal that really has none."], "caution": "Some of these results are doubtful; see the notes after them.", "values": {"sites": {"K": {"Vzz_1e21_V_per_m2": -0.87, "asymmetry": 0.98, "isotope": "39K", "quadrupole_coupling_size_MHz": 1.26, "highest_NQR_line_MHz": 0.725}, "Cm": {"Vzz_1e21_V_per_m2": null}, "Cl1": {"Vzz_1e21_V_per_m2": 3.98, "asymmetry": 0.03, "Vzz_axis": "along c (towards a neighbouring Cm)", "isotope": "35Cl", "quadrupole_coupling_size_MHz": 7.86, "highest_NQR_line_MHz": 3.93}, "Cl2": {"Vzz_1e21_V_per_m2": 3.02, "asymmetry": 0.07, "Vzz_axis": "towards a neighbouring Cm", "isotope": "35Cl", "quadrupole_coupling_size_MHz": 5.96, "highest_NQR_line_MHz": 2.98}, "Cl3": {"Vzz_1e21_V_per_m2": 3.56, "asymmetry": 0.95, "Vzz_axis": "towards a neighbouring Cm", "isotope": "35Cl", "quadrupole_coupling_size_MHz": 7.02, "highest_NQR_line_MHz": 4.0}, "Cl4": {"Vzz_1e21_V_per_m2": -3.51, "asymmetry": 0.95, "Vzz_axis": "at 84° to its shortest bond (to Cm)", "isotope": "35Cl", "quadrupole_coupling_size_MHz": 6.93, "highest_NQR_line_MHz": 3.95}}}, "structure": {"cell": {"a": 12.493, "b": 8.647, "c": 7.86}, "sites": [["K", "8d", 0.1713, 0.006, 0.0565], ["Cm", "4c", 0.0064, 0.25, 0.5783], ["Cl", "4c", 0.0068, 0.25, 0.9293], ["Cl", "4c", 0.1829, 0.25, 0.373], ["Cl", "4c", 0.2928, 0.25, 0.8376], ["Cl", "8d", 0.0767, 0.5444, 0.6688]], "relaxed_in": "r²SCAN+rVV10", "starting_structure": "a guess, made by putting other elements into another crystal's structure, with its cell estimated from like compounds, by learned potentials and a fit to DFT's volumes"}, "ground_state": {"method": "r²SCAN+rVV10", "program": "dft", "energy_above_hull_meV_per_atom": 0, "magnetic_order": "antiferromagnetic"}, "notes_on_the_results": {"notes": ["In 10²¹ V/m², Vzz comes out as −16.8 (asymmetry 0.62) at Cm. That isn't given as a value, since the f shell may be partly filled, and this calculation can't be relied on for which of its orbitals are filled.", "By Löwdin's projections, Cl1's p orbital along the axis of Vzz holds 1.81 electrons, and the two across it 1.91 each on average; Cl3's p orbital along the axis of Vzz holds 1.81 electrons, and the two across it 1.90 each on average; Cl4's p orbital along the axis of Vzz holds 1.88 electrons, and the two across it 1.80 each on average. These counts move charge from anions to cations, so they compare only between sites with like neighbours, and to about 0.03 electron. In our tests an imbalance of under 0.2 electron followed the gradient poorly.", "Where the asymmetry is near 1, Vzz's sign and axis say little.", "The remaining notes are on the crystal's structure and ground state.", "The ground state's band edges weren't searched for again with spin–orbit coupling, so its gap with that may be too wide."]}, "run_times": {"this_property": ["r²SCAN+rVV10 single point with electric field gradients (32 atoms, 48 k-points, spin-polarised): 2.2 min on 16 vCPUs (Intel Xeon).", "r²SCAN+rVV10 single point (32 atoms, 48 k-points, spin-polarised): 3.4 min on 16 vCPUs (Intel Xeon).", "Together these used 89 vCPU-minutes."]}}